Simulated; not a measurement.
{"formula": "BaPd2Ge3", "space_group": "Cmcm", "property": "Bader charges", "method": {"name": "r²SCAN, with Bader's analysis of the density", "program": "our DFT code", "known_error": "In our tests on over 100 crystals, our DFT code's and VASP's mean charges of an element differed by 0.01 e in the median, and by about 0.3 e at most, in perchlorates, where our DFT code's match a calculation with all the electrons."}, "notes": ["Sites are numbered by element in the order of the structure's list, and are given only where an element's atoms differ by 0.05 e or more.", "A Bader charge is not an oxidation state: in a salt it's usually smaller, and in an alloy it also counts how the atoms share the space.", "Our own script averages the atoms' charges, and gives any maximum of the density on a bond between two like atoms of a non-metal or metalloid to those atoms.", "Electrons between the atoms, as in an electride, count as an atom's unless the density has a maximum there."], "structure": {"cell": {"a": 8.335, "b": 9.901, "c": 6.348}, "sites": [["Ba", "4c", 0, 0.2021, 0.25], ["Pd", "8e", 0.3267, 0, 0], ["Ge", "4c", 0, 0.6355, 0.25], ["Ge", "8g", 0.148, 0.8822, 0.25]], "relaxed_in": "r²SCAN", "starting_structure": "a calculated one from the Alexandria database"}, "values": {"mean_charges_e": {"Ba": 1.31, "Pd": -0.5, "Ge": -0.1}, "charges_of_unlike_sites_e": {"Ge1": 0.07, "Ge2": -0.19}, "mean_basin_volumes_Å3": {"Ba": 25.7, "Pd": 21.3, "Ge": 20.9}}, "ground_state": {"method": "r²SCAN", "program": "our DFT code", "energy_above_hull_meV_per_atom": 91, "magnetic_order": "none"}, "run_times": {"this_property": ["Our DFT code, r²SCAN single point with Bader charges (12 atoms, 360 k-points): 15 s on 16 vCPUs (Intel Xeon)."]}}